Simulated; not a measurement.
{"fragment": "Mo(CH3NCH2)(N(CH3)2)3", "formula": "MoC8H23N4", "face": "hexagonal MoSi₂(10-11)", "about": "Part of a network of reactions for the thermal atomic layer deposition of MoSi2 on itself. The slab was cut from the crystal at rev-vdW-DF2's lattice (a = 4.612, c = 6.600 Å), and is 6.8 Å thick, with its lowest 45% of atoms held and Si outermost. In rev-vdW-DF2 it had the lowest surface energy, by only 0.7%, of 24 endings of 6 low-index faces that aren't polar, each in its smallest cell, at chemical potentials midway between those of the film's equilibria with its two neighbouring solids. In rev-vdW-DF2's tests of this slab with Cl, CO and an adatom, a finer k-mesh than the energies' moved an energy of adsorption by up to 0.02 eV (1.5%), a wider cell (where the site was the same) by 0.02 eV (1.3%), and more held layers by 0.03 eV (2.0%), where the percentages are of those energies' mean size. The solid MoSi2 of a cycle's reactions is the usual form, against which this one's static energy is +0.028 eV an atom in rev-vdW-DF2. The film is taken to be this form of the crystal, though it may grow in another, or be amorphous.", "method": "Plane-wave PAW DFT. rev-vdW-DF2 made the structures and vibrations, from starts that learned potentials proposed, and r²SCAN+rVV10, optB88-vdW and RPBE are single points on those structures. optB88-vdW is close kin to rev-vdW-DF2, so their agreement shows little, and RPBE has no dispersion, so it binds large fragments too weakly. A star marks what is adsorbed. Each fragment is alone in its cell on a clean face, where a film that grows is crowded and rough. Energies are electronic, with no zero-point energy unless they say so. The slab is Mo30Si70, with its lowest 45 atoms held, in a cell of 1.78 nm² by 25 Å, with a dipole correction. Its k-mesh is 2×2 shifted for structures and 2×2 shifted for energies, which are extrapolated from a Gaussian smearing of 0.2 eV. Each energy had a search for lower electronic states. rev-vdW-DF2's also tested for a magnet, and the other methods have spin only where it found one. Free molecules and solids were relaxed in rev-vdW-DF2 too, in cells and meshes of their own, and each method has one cutoff for them and the slab. Atoms count as bonded within 1.22 times the sum of their covalent radii plus 0.1 Å, and hollows of different stacking aren't told apart. Wavenumbers are with the slab held still, so by the reduced mass the stretch of a bond to one of its atoms is too low, by up to about half where that atom is much the lighter.", "search": "The learned potential PET-MAD relaxed 112 starts, which were made by docking it at random sites. It then tried 96 changes to the lowest. Another learned potential relaxed 144 more starts. DFT relaxed 4 of the proposed structures.", "known_errors": ["Against 9 binding energies of H, O and small molecules on Ru, Rh and Ir, derived from measurements, the mean absolute error was 0.33 eV (29% of the mean size) in rev-vdW-DF2, 0.49 (43%) in r²SCAN+rVV10, 0.33 (29%) in optB88-vdW and 0.29 (25%) in RPBE. In rev-vdW-DF2, all of them were too strong. RPBE's error is mostly that of NH₃ and two alkanes, which it binds too weakly or not at all. In rev-vdW-DF2, 7 differences between them of over 0.2 eV (0.61 on average) were 25% off, and 100% had the right sign. So rev-vdW-DF2 missed our pass mark (0.2 eV and 25%, with differences under 50% off and 85% right in sign). Trends between faces are barely tested. No measured case had a halogen, a precursor or a large ligand, or was on Mo or a compound.", "In all 26 whole reactions that were checked against tabulated enthalpies (of metal halides, carbonyls and RuO₄), all four methods put the way from the gaseous precursor to the film too far uphill, by a mean 1.6 to 1.9 eV a molecule (47% to 57% of the mean size). Their spread doesn't show this error, and how it's shared among the steps is unknown.", "A random 75 early fragments were searched again, about three times as hard and from another seed. In rev-vdW-DF2 that found a state over 0.1 eV lower (3% of a mean formation energy) in 6 of them, by at most 0.8 eV. The larger ones among them had had about 50 to 65 starts on PET-MAD, where later ones have 112."], "first_starts_that_became_something_else_on_PET-MAD": {"Mo(CH3NCH2)(N(CH3)2)2* + N(CH3)2*": 14, "Mo(N(CH3)2)3* + CH3NCH2*": 4, "Mo(N(CH3)2)2* + N(CH3)2* + CH3NCH2*": 3, "Mo(CH3NCH2)(N(CH3)2)* + 2 N(CH3)2*": 2, "others": 1}, "formation_energy_eV": {"reaction": "Mo(solid) + 8 CH4(g) + 4 NH3(g) → Mo(CH3NCH2)(N(CH3)2)3* + 10.5 H2(g)", "rev-vdW-DF2": 6.7, "r²SCAN+rVV10": 7.29, "optB88-vdW": 6.39, "RPBE": 11.26, "range": "4.87 eV, 62% of their mean size (0.90 eV without RPBE)", "signs": "agree"}, "in_rev-vdW-DF2": {"bonded": "Mo to 3 Si; C to 1 Si; N to 1 Si (×2)", "bonds_to_the_slab_Å": {"Mo1–Si(s)": [2.59, 2.63, 2.85], "C2–Si(s)": [1.95], "N5–Si(s)": [1.81], "N23–Si(s)": [1.82]}, "own_bonds_Å": {"Mo1–N5": 2.36, "C2–N5": 1.49, "N5–C6": 1.48, "Mo1–N14": 1.98, "C10–N14": 1.46, "N14–C15": 1.46, "Mo1–N23": 2.46, "C19–N23": 1.48, "N23–C24": 1.48, "Mo1–N32": 1.98, "C28–N32": 1.45, "N32–C33": 1.46}, "bader_charge_e": -1.36, "bader_charges_e": {"Mo1": 1.32, "C2": -0.32, "N5": -1.37, "C6": 0.3, "C10": 0.33, "N14": -1.03, "C15": 0.31, "C19": 0.29, "N23": -1.36, "C24": 0.3, "C28": 0.31, "N32": -1.02, "C33": 0.33}, "work_function_eV": {"clean": 5.08, "with_it": 3.65}, "largest_move_of_a_slab_atom_Å": 0.41, "poses_and_their_eV_above_it_on_the_structures_mesh": [["Mo to 3 Si; C to 1 Si; N to 1 Si (×2)", 0.0], ["Mo to 1 Mo and 4 Si; C to 1 Si; N to 1 Si (×2)", 0.16], ["Mo to 4 Si; C to 1 Si; N to 1 Si (×2)", 0.18]], "structure_Å": "Mo1 0.00 0.00 1.55; C2 3.26 -0.14 1.64; H3 3.18 0.52 2.52; H4 4.19 -0.73 1.74; N5 2.10 -1.06 1.57; C6 2.32 -2.24 2.44; H7 1.48 -2.94 2.35; H8 3.25 -2.75 2.13; H9 2.43 -1.92 3.49; C10 -0.05 1.50 4.16; H11 -0.94 0.87 4.25; H12 -0.34 2.55 4.38; H13 0.68 1.20 4.93; N14 0.55 1.40 2.83; C15 1.61 2.41 2.72; H16 2.10 2.37 1.75; H17 1.17 3.42 2.83; H18 2.36 2.29 3.53; C19 -2.31 2.43 2.36; H20 -2.47 2.35 3.44; H21 -3.18 2.96 1.93; H22 -1.41 3.03 2.16; N23 -2.20 1.08 1.77; C24 -3.28 0.26 2.34; H25 -3.08 0.09 3.41; H26 -4.25 0.77 2.23; H27 -3.35 -0.71 1.84; C28 -1.70 -2.48 2.40; H29 -2.16 -2.33 1.42; H30 -1.26 -3.50 2.42; H31 -2.49 -2.46 3.17; N32 -0.67 -1.49 2.67; C33 -0.21 -1.66 4.05; H34 0.09 -2.71 4.23; H35 0.64 -1.01 4.27; H36 -1.03 -1.43 4.76; Si(s) 0.35 0.37 -0.99; Si(s) -1.88 0.96 -0.02; Si(s) 1.72 -1.51 -0.15; Si(s) 3.44 0.81 -0.05"}, "doubts": ["Some of these results are doubtful; see the notes after them."], "notes_on_the_results": {"doubts": ["In DFT 1 of its 4 starts didn't stay whole, and the lowest of those became Mo(N(CH3)2)3* + CH3NCH2*, so this minimum may be a high and short-lived one, whose energy is no guide to how strongly the face binds it."]}, "run_times": ["a search for a fragment's poses with the learned potential PET-MAD (136 atoms): 1,498 s on 16 vCPUs (AMD EPYC).", "relaxations with a learned potential, and not DFT (136 atoms): 34 s on one shared H100.", "rev-vdW-DF2 relaxation of a slab, 5 runs (100 to 136 atoms): 159 to 641 s each on 16 vCPUs (AMD EPYC, Intel Xeon).", "rev-vdW-DF2 single point on a slab, with a search for lower electronic states, 3 runs (100 to 136 atoms): 22 to 260 s each on 16 vCPUs (AMD EPYC).", "r²SCAN+rVV10 single point on a slab, with a search for lower electronic states, 2 runs (100 to 136 atoms): 117 to 148 s each on 16 vCPUs (AMD EPYC).", "optB88-vdW single point on a slab, with a search for lower electronic states, 2 runs (100 to 136 atoms): 34 to 43 s each on 16 vCPUs (AMD EPYC).", "RPBE single point on a slab, with a search for lower electronic states, 2 runs (100 to 136 atoms): 27 to 75 s each on 16 vCPUs (AMD EPYC, Intel Xeon).", "rev-vdW-DF2 force constants of an adsorbate by finite differences in the DFT code, 6 runs (136 atoms): 941 to 2,441 s each on 16 vCPUs (AMD EPYC, Intel Xeon)."]}